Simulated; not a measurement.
{"formula": "YPd6Sn4", "space_group": "P-6m2", "property": "optical response and colour of a metal", "method": {"name": "r²SCAN", "program": "dft", "known_error": "In our tests on 21 metals, its reflectance near 633 nm missed the measured one by 4 percentage points in the median, but by 19 to 28 in copper, TiN and AuAl₂, and in an earlier test by 38 in VN."}, "notes": ["The spectrum is that of independent particles, without local fields or spin–orbit coupling. The free electrons' damping isn't calculated, but taken as 0.1 eV. The transitions between bands are smeared by 0.1 eV, and their lifetimes, which would smooth peaks and dips, are left out.", "A reflectance is a flat surface's at normal incidence, and the colour is that of its mirror reflection in daylight. They and ε are means over polarisations. The film is free-standing and has that mean ε, and the sunlight is AM1.5G. The sphere is far smaller than the wavelength, and a value for a range is a mean over photon energy. The dip is the lowest clear local minimum from 390 to 750 nm, and its place is only rough.", "The lowest plasmon is taken as the first energy at which ε₁ rises through zero with an ε₂ under 2, or under 5 if that zero is sharp. The strongest peak of energy loss can lie far higher. Over 8 eV ε₁ often grazes zero, so the plasmon can be many eV wide, and another zero could have counted. Its energy hasn't been tested against measurement."], "structure": {"cell": {"a": 7.672, "c": 4.113}, "sites": [["Y", "1a", 0, 0, 0], ["Pd", "3j", 0.5368, 0.4632, 0], ["Pd", "3k", 0.2014, 0.7986, 0.5], ["Sn", "1c", "1/3", "2/3", 0], ["Sn", "3k", 0.8101, 0.1899, 0.5]], "relaxed_in": "r²SCAN", "starting_structure": "a guess, made by putting other elements into a known structure and scaling its cell"}, "values": {"unscreened_plasma_energy_of_free_electrons_eV": 3.37, "least_unscreened_plasma_energy_over_polarisations_eV": 3.23, "polarisation_of_plasmon_and_onset": "along c", "lowest_plasmon_eV": 13.24, "interband_onset_eV": null, "reflectance_percent": {"450 nm": 47, "550 nm": 55, "633 nm": 51, "650 nm": 50}, "permittivity_at_633_nm": {"ε1": 1.9, "ε2": 18}, "dip_in_reflectance": {"wavelength_nm": 660, "reflectance_percent": 50}, "interband_ε2": {"0.5 eV": 72, "0.75 eV": 53, "1 eV": 36, "1.25 eV": 26, "1.5 eV": 19, "2 eV": 19, "3 eV": 11, "5 eV": 7.0}, "colour_CIELAB": {"L*": 78, "a*": -4, "b*": 7, "C*": 8}, "sunlight_absorbed_by_an_opaque_piece_percent": 42, "daylight_through_a_10_nm_film_percent": 25, "width_of_hyperbolic_range_eV": 0.0, "absorption_of_a_small_sphere_in_water_um2_per_um3": {"400 to 700 nm": 18, "700 to 1350 nm": 6.3}, "mean_interband_ε2_from_800_to_2500_nm": 39}, "ground_state": {"method": "r²SCAN", "program": "dft", "energy_above_hull_meV_per_atom": 45, "magnetic_order": "none"}, "notes_on_the_results": {"notes": ["The free electrons' plasma energy is 3.37 eV (3.2 across c and 3.6 along c). The plasmon is given for light polarised along c, where the crystal conducts best. That polarisation's ε₁ first rises through zero at 2.32 eV, but with an ε₂ of 14 that is too damped to count as a plasmon. The lowest zero that is sharp, or has little loss, is the plasmon at 13.24 eV.", "For light polarised along c, the ε₂ of the transitions between bands is already over 1 at 0.3 eV, the lowest energy that is looked at, so no onset is given. A clear window, in which it stays under 1 just above the plasmon, is looked for only where the plasmon lies under 5 eV.", "At 633 nm, by axis, ε is 3.2 + 20i across c and −0.74 + 16i along c.", "The absorption of a small sphere of it in water has no strong, clear peak between 0.5 and 5 eV, but rises to 67 μm² per μm³ by 5 eV. The sphere's plasmon needs ε₁ near −3.5 and a small ε₂.", "From 3.31 eV to 3.92 eV, ε₁ is negative for one polarisation and positive for another, and that is the widest of several such stretches. But to count as hyperbolic it has to be larger in size than ε₂ in both, and no such range is 0.05 eV wide. Within that stretch it comes nearest at 3.76 eV, where ε is −1.1 + 10i across c and 0.92 + 9.9i along c."]}, "run_times": {"this_property": ["r²SCAN single point with independent-particle optics (11 atoms, 396 k-points, 187 bands, k·p interpolation between the k-points): 3.5 min on 4 vCPUs (Intel Xeon)."]}}